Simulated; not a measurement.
{"material": "amorphous SiO₂/largely crystalline HfO₂ with an oxide layer of 75% Mo and 25% Tc", "family": "dipole layers between amorphous silica and largely crystalline hafnia", "design": {"dopant": "Tc", "codopant": "Mo", "share": 75}, "added_cations_1e14_per_cm2": {"Mo": 5.44, "Tc": 1.81}, "method": "Learned potentials made this structure. NEP89 quenched the two films, and PET-MAD relaxed them, and then, with every mass set to 25 u, melted the middle of the stack at 5000 K, held it at 3200 K for 4.5 ps, cooled it to 1400 K in 9 ps and then to 100 K, and relaxed it. r²SCAN at 500 eV (PAW, Γ point, dipole correction) then relaxed it for up to 12 steps, towards 0.12 eV/Å. Atoms tagged 0 stayed where the potentials put them, and those tagged 2 moved as one body. The undoped stacks' and crystalline oxides' values were calculated beforehand in the DFT code, with the same PAW files. A threshold shift is the vacuum step of a blank, which is the same stack with a layer of HfO₂, less this stack's. In trials with Tc alone, no chain of bonds joined the silica to the hafnia in 8 of 11 cells. The shift of such a cell is that of two separate faces with the oxide between them, and not of a bonded gate stack.", "check_against_measurements": "This method missed its check: for six elements, differences between mean shifts were 0.32 V off, where 0.25 was allowed and predicting no change gives 0.44. That supports a large change's direction, and not its size. The other quantities are unchecked. No measured shift was compared for Mo. No measured shift was compared for Tc.", "limits": "There is no silicon channel, gate metal or fixed charge, and the layer was put at the interface by hand. The potentials have no explicit long-range electrostatics. PET-MAD's energies favour large dipoles more than r²SCAN's do, so it probably exaggerates differences between layers. The slab's free faces can set its gap. The melt's height is fixed by an assumed volume for each oxide, which the added thickness mostly repeats.", "note": "This is one small glass. Its step scatters from glass to glass by 0.6 to 1.2 V, depending on the layer, so only the mean of many is a prediction. A state's shares are as the DFT code divides it among the atoms, and another division would give other shares.", "zero_of_the_shifts": "The blank only adds HfO₂ to HfO₂, which should shift nothing, yet its vacuum step lies 0.26 ± 0.05 V from that of the stack with no layer, for an unknown cause. So the zero of these shifts is unsure by about that much, and those from the blank were mostly more negative than the measured ones.", "left_out_of_the_mean_because": "the gap was under 0.2 eV", "r2SCAN": {"vacuum_step_hafnia_less_silica_eV": -2.892, "slab_gap_eV": 0.062, "highest_filled_state_shares": {"Si": 0.05, "O": 0.95, "Hf": 0.0, "Mo": 0.0, "Tc": 0.0}, "lowest_empty_state_shares": {"Si": 0.0, "O": 0.45, "Hf": 0.04, "Mo": 0.0, "Tc": 0.5}, "threshold_shift_V": 1.198, "largest_force_left_eV_per_angstrom": 0.723, "dopants": {"Mo": {"effective_coordination_number": 3.77, "oxygen_bond_angstrom": 1.77, "share_of_its_oxygens_on_Si": 0.26, "share_of_its_oxygens_on_Hf": 0.35}, "Tc": {"effective_coordination_number": 4.8, "oxygen_bond_angstrom": 1.803, "share_of_its_oxygens_on_Si": 0.27, "share_of_its_oxygens_on_Hf": 0.45}}, "Si_O_Si_bridges": 43, "oxygens_on_one_Si": 11, "O_O_bonds": 0}, "structure_from_the_learned_potentials": {"cell_angstrom": [10.5, 10.5, 31.0], "elements": "Si O O O O O Si O O O O O Si Si O Si O O O Si O O O Si O Si Si Si O O Si Si O Si Si Si O O O Si Si O Si O O Si O O O O O Si O Si O O O O Si O Si O Si O O O O O O O O O O O O O O O Hf Hf O O O O O Hf Hf Hf Hf O O O O O O O Hf O Hf Hf O Hf O Hf Hf O O O O O Hf O O O O O O Hf O O O Hf O O Hf Hf O Hf O O Hf O Hf Hf O Hf O O O O O O Hf Hf O O O Mo O O O O Mo O O O O O O Mo Tc O O O O Mo O O O Mo O Mo O O O O Tc", "tags": "110111110011111110000100100001110110001000001000001010101010001011100111111222121221212111212211212222212221112112122112121111122212212211122211111111111111111111111111111111111", "positions_angstrom": [[0.907, 1.83, 11.324], [1.282, 3.377, 11.598], [5.498, 1.942, 7.68], [5.247, 8.086, 11.899], [7.742, 2.162, 12.806], [3.583, 7.736, 9.914], [2.454, 6.754, 9.324], [3.984, 9.166, 14.123], [8.62, 5.064, 6.581], [3.021, 6.167, 7.887], [0.176, 0.379, 16.757], [7.543, 3.735, 10.751], [4.821, 8.666, 10.425], [6.653, 2.998, 11.92], [1.873, 0.507, 14.506], [3.996, 0.478, 17.482], [4.643, 6.52, 13.957], [2.45, 4.68, 5.678], [6.457, 4.384, 7.91], [3.416, 8.642, 6.142], [3.221, 0.674, 7.32], [8.252, 5.802, 9.121], [1.993, 8.897, 6.938], [6.089, 3.212, 6.858], [6.195, 4.266, 12.929], [8.752, 9.887, 7.203], [2.376, 6.126, 6.372], [6.188, 8.374, 7.693], [5.011, 3.895, 5.855], [3.739, 1.818, 9.772], [3.546, 0.219, 14.328], [3.981, 1.159, 11.317], [9.232, 0.253, 5.903], [8.33, 5.162, 10.586], [0.938, 4.923, 11.383], [0.744, 7.982, 7.464], [3.233, 3.182, 7.673], [9.786, 8.64, 7.375], [1.087, 7.584, 8.997], [7.53, 5.58, 7.697], [8.826, 3.444, 6.482], [0.48, 1.343, 7.521], [0.002, 1.269, 5.961], [3.533, 9.895, 5.111], [2.003, 5.585, 10.356], [3.462, 3.5, 6.074], [7.404, 2.807, 6.01], [4.726, 8.61, 7.075], [8.807, 0.345, 8.522], [3.287, 2.171, 5.167], [2.789, 7.331, 12.697], [3.953, 1.818, 8.222], [2.26, 1.008, 11.468], [2.821, 0.724, 5.714], [4.081, 1.03, 13.077], [9.991, 2.781, 5.554], [5.42, 2.145, 11.434], [9.069, 2.975, 8.024], [4.258, 7.902, 13.158], [6.768, 6.92, 7.274], [9.789, 1.638, 8.581], [0.836, 6.633, 6.534], [9.018, 1.38, 13.338], [7.237, 9.408, 7.029], [4.443, 10.171, 10.771], [0.016, 1.831, 9.975], [10.3, 1.28, 12.39], [3.229, 7.18, 5.461], [1.272, 0.677, 5.2], [7.579, 6.164, 11.64], [5.336, 1.152, 18.051], [6.003, 8.537, 9.308], [1.247, 3.136, 19.802], [1.13, 7.437, 19.893], [1.276, 10.469, 20.24], [10.09, 5.34, 25.84], [2.033, 5.345, 25.879], [7.601, 3.597, 24.071], [2.461, 1.642, 20.546], [0.885, 0.09, 25.459], [9.498, 4.492, 16.446], [10.128, 3.589, 23.882], [2.034, 8.839, 25.879], [6.228, 8.784, 21.977], [4.835, 5.351, 25.82], [10.394, 0.025, 21.791], [3.466, 8.844, 24.344], [0.017, 3.742, 21.534], [5.558, 3.073, 18.309], [3.717, 8.778, 22.259], [4.836, 1.851, 25.822], [1.043, 8.759, 22.097], [10.127, 7.091, 23.883], [4.876, 7.096, 23.862], [3.794, 10.484, 20.378], [0.939, 1.876, 21.957], [8.718, 5.347, 24.367], [6.128, 4.134, 19.927], [8.718, 1.847, 24.366], [0.886, 7.092, 25.461], [7.604, 7.099, 24.071], [6.126, 0.099, 25.454], [4.835, 8.849, 25.818], [2.468, 8.88, 20.648], [0.887, 3.591, 25.461], [2.347, 0.091, 24.061], [4.875, 3.594, 23.866], [4.118, 3.853, 17.295], [8.994, 5.476, 22.217], [7.653, 5.528, 18.317], [6.128, 3.598, 25.454], [1.017, 5.393, 21.814], [8.542, 3.41, 20.899], [7.275, 5.349, 25.884], [3.766, 1.883, 22.186], [2.35, 3.594, 24.064], [10.091, 8.848, 25.838], [7.696, 8.776, 20.549], [3.805, 5.357, 22.131], [2.037, 1.841, 25.878], [3.984, 7.578, 19.966], [6.128, 7.099, 25.451], [6.331, 5.375, 22.021], [3.862, 3.089, 19.838], [5.07, 7.002, 21.768], [7.76, 5.344, 20.494], [1.409, 2.845, 16.336], [3.467, 1.844, 24.347], [7.278, 1.85, 25.889], [7.6, 0.101, 24.072], [4.972, 3.764, 21.632], [7.275, 8.85, 25.884], [3.466, 5.346, 24.346], [5.151, 0.092, 21.812], [2.347, 7.094, 24.059], [8.718, 8.85, 24.365], [8.966, 8.883, 22.218], [6.313, 2.005, 21.715], [7.722, 2.106, 19.031], [4.874, 0.097, 23.865], [10.095, 1.841, 25.835], [10.126, 0.088, 23.88], [10.389, 7.03, 21.816], [2.392, 3.433, 18.091], [9.67, 2.03, 14.72], [2.736, 1.309, 18.151], [3.991, 0.614, 15.849], [7.861, 4.843, 16.717], [9.902, 5.09, 10.953], [6.807, 8.835, 18.463], [1.672, 5.356, 18.003], [3.421, 4.233, 13.519], [8.622, 8.738, 12.917], [7.023, 5.797, 15.399], [1.167, 5.529, 12.897], [6.389, 7.079, 20.116], [2.292, 5.952, 15.377], [4.058, 9.354, 17.859], [6.927, 3.326, 16.781], [7.237, 5.708, 13.467], [2.774, 5.752, 13.797], [8.862, 1.457, 22.22], [8.412, 9.028, 11.267], [9.896, 4.979, 19.597], [8.724, 4.962, 13.642], [0.69, 1.428, 15.565], [9.977, 7.068, 17.509], [5.208, 6.796, 17.398], [10.143, 8.029, 13.133], [0.313, 6.259, 18.728], [6.621, 0.092, 20.394], [5.242, 8.024, 18.529], [7.333, 7.632, 13.675], [8.576, 10.391, 13.806], [8.999, 0.056, 20.227], [9.002, 7.21, 20.256], [7.819, 1.566, 20.624]]}, "structure_after_r2SCAN": {"cell_angstrom": [10.5, 10.5, 31.0], "elements": "Si O O O O O Si O O O O O Si Si O Si O O O Si O O O Si O Si Si Si O O Si Si O Si Si Si O O O Si Si O Si O O Si O O O O O Si O Si O O O O Si O Si O Si O O O O O O O O O O O O O O O Hf Hf O O O O O Hf Hf Hf Hf O O O O O O O Hf O Hf Hf O Hf O Hf Hf O O O O O Hf O O O O O O Hf O O O Hf O O Hf Hf O Hf O O Hf O Hf Hf O Hf O O O O O O Hf Hf O O O Mo O O O O Mo O O O O O O Mo Tc O O O O Mo O O O Mo O Mo O O O O Tc", "tags": "110111110011111110000100100001110110001000001000001010101010001011100111111222121221212111212211212222212221112112122112121111122212212211122211111111111111111111111111111111111", "positions_angstrom": [[1.044, 1.761, 11.254], [1.603, 3.272, 11.305], [5.498, 1.942, 7.68], [5.324, 7.838, 11.811], [7.877, 1.888, 12.671], [3.541, 7.824, 9.903], [2.466, 6.795, 9.3], [4.225, 8.971, 14.043], [8.62, 5.064, 6.581], [3.021, 6.167, 7.887], [0.327, -0.352, 16.675], [7.659, 3.645, 10.722], [4.858, 8.604, 10.426], [6.811, 2.877, 11.906], [1.904, -0.048, 14.378], [4.055, 0.042, 17.444], [4.761, 6.312, 13.939], [2.45, 4.68, 5.678], [6.457, 4.384, 7.91], [3.416, 8.642, 6.142], [3.221, 0.674, 7.32], [8.299, 5.747, 9.113], [1.993, 8.897, 6.938], [6.089, 3.212, 6.858], [6.558, 4.172, 12.942], [8.752, 9.887, 7.203], [2.376, 6.126, 6.372], [6.188, 8.374, 7.693], [5.011, 3.895, 5.855], [3.858, 1.728, 9.784], [3.614, -0.05, 14.27], [4.066, 1.085, 11.342], [9.232, 0.253, 5.903], [8.493, 5.036, 10.528], [1.107, 4.79, 11.271], [0.744, 7.982, 7.464], [3.233, 3.182, 7.673], [9.786, 8.64, 7.375], [1.073, 7.576, 8.996], [7.53, 5.58, 7.697], [8.826, 3.444, 6.482], [0.48, 1.343, 7.521], [0.002, 1.269, 5.961], [3.533, 9.895, 5.111], [2.124, 5.626, 10.358], [3.462, 3.5, 6.074], [7.404, 2.807, 6.01], [4.726, 8.61, 7.075], [8.807, 0.345, 8.522], [3.287, 2.171, 5.167], [2.874, 7.144, 12.75], [3.953, 1.818, 8.222], [2.339, 0.844, 11.405], [2.821, 0.724, 5.714], [4.068, 0.935, 13.124], [9.991, 2.781, 5.554], [5.477, 2.115, 11.535], [9.069, 2.975, 8.024], [4.38, 7.668, 13.107], [6.768, 6.92, 7.274], [9.789, 1.638, 8.581], [0.836, 6.633, 6.534], [9.12, 0.971, 13.076], [7.237, 9.408, 7.029], [4.617, 10.096, 10.916], [-0.012, 1.706, 10.021], [10.551, 1.451, 12.52], [3.229, 7.18, 5.461], [1.272, 0.677, 5.2], [7.953, 6.114, 11.647], [5.401, 0.7, 18.014], [5.991, 8.503, 9.289], [1.389, 2.642, 19.762], [1.316, 6.916, 19.865], [1.419, 9.967, 20.272], [10.263, 4.828, 25.863], [2.206, 4.834, 25.903], [7.774, 3.086, 24.095], [2.628, 1.162, 20.533], [1.058, -0.422, 25.483], [9.482, 3.884, 16.471], [10.3, 3.078, 23.906], [2.207, 8.328, 25.903], [6.381, 8.265, 22.022], [5.008, 4.84, 25.844], [10.554, -0.458, 21.822], [3.638, 8.333, 24.368], [0.194, 3.284, 21.552], [5.501, 2.623, 18.371], [3.87, 8.277, 22.268], [5.009, 1.339, 25.846], [1.194, 8.254, 22.112], [10.3, 6.58, 23.907], [5.049, 6.585, 23.886], [3.951, 9.971, 20.37], [1.095, 1.403, 21.945], [8.891, 4.836, 24.391], [6.277, 3.674, 19.94], [8.89, 1.336, 24.39], [1.058, 6.581, 25.485], [7.776, 6.588, 24.095], [6.299, -0.412, 25.478], [5.008, 8.337, 25.842], [2.606, 8.381, 20.661], [1.06, 3.08, 25.485], [2.52, -0.42, 24.085], [5.048, 3.083, 23.89], [3.994, 3.358, 17.388], [9.182, 4.932, 22.221], [7.82, 5.113, 18.376], [6.3, 3.087, 25.478], [1.214, 4.9, 21.855], [8.688, 2.851, 20.858], [7.448, 4.838, 25.907], [3.926, 1.328, 22.23], [2.522, 3.083, 24.088], [10.263, 8.336, 25.862], [7.809, 8.261, 20.572], [3.975, 4.863, 22.149], [2.21, 1.329, 25.902], [4.169, 7.117, 19.964], [6.3, 6.588, 25.475], [6.507, 4.869, 22.062], [4.082, 2.541, 19.987], [5.241, 6.493, 21.796], [7.899, 4.866, 20.494], [1.277, 2.187, 16.198], [3.639, 1.332, 24.371], [7.45, 1.339, 25.913], [7.772, -0.411, 24.096], [5.138, 3.26, 21.67], [7.448, 8.339, 25.908], [3.638, 4.835, 24.37], [5.281, -0.413, 21.834], [2.52, 6.583, 24.083], [8.89, 8.338, 24.389], [9.121, 8.423, 22.209], [6.486, 1.512, 21.71], [7.706, 1.585, 19.033], [5.047, -0.414, 23.889], [10.268, 1.33, 25.859], [10.298, -0.424, 23.904], [10.56, 6.523, 21.848], [2.212, 2.862, 17.886], [9.466, 1.089, 14.729], [2.808, 0.828, 18.204], [3.941, 0.294, 15.842], [7.901, 4.417, 16.768], [10.07, 4.838, 10.821], [6.899, 8.385, 18.526], [1.581, 4.825, 17.906], [3.644, 4.006, 13.435], [8.72, 8.178, 12.085], [7.249, 5.529, 15.473], [1.332, 5.24, 12.855], [6.587, 6.579, 20.175], [2.447, 5.58, 15.341], [4.139, 8.902, 17.773], [6.81, 3.017, 16.825], [7.602, 5.58, 13.584], [2.931, 5.487, 13.745], [9.018, 0.958, 22.258], [8.248, 8.605, 10.548], [10.021, 4.486, 19.702], [9.12, 4.89, 13.704], [0.622, 0.713, 15.425], [10.005, 6.616, 17.541], [5.353, 6.339, 17.427], [10.293, 7.626, 11.959], [0.357, 5.801, 18.742], [6.804, -0.414, 20.48], [5.317, 7.612, 18.507], [7.694, 7.422, 13.625], [8.841, 9.904, 12.89], [9.172, -0.304, 20.184], [9.198, 6.743, 20.274], [7.995, 1.099, 20.635]]}, "run_times": ["melt and quench of 2 cells with the learned potential PET-MAD, 64 runs (177 atoms): 2,484 to 8,202 s each on 4 vCPUs (AMD EPYC, Intel Xeon).", "r²SCAN relaxation, 128 runs (177 atoms): 149 to 1,150 s each on 16 vCPUs (AMD EPYC, Intel Xeon).", "HSE06 single point, 4 runs (177 atoms): 838 to 1,922 s each on 16 vCPUs (AMD EPYC, Intel Xeon)."]}